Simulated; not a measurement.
{"film": "amorphous In–Ti oxide (In:Ti = 5:1)", "defect": "an oxygen vacancy", "series": "Oxygen vacancies in amorphous In–Ti oxide (In:Ti = 5:1), from site to site", "method": "Plane-wave PAW DFT in our DFT code, at the one k-point (¼, ¼, ¼) and at the film's own fixed lattice. r²SCAN found the structures, with the middle of a smooth cutoff at 330 eV in the searches and then at 540 eV. HSE06, DD-PBE0 and HISS are single points at those structures, at 510 eV. DD-PBE0 has 1/ε∞ = 0.24 of exact exchange, by the film's calculated ε∞, and HISS is a double range-separated hybrid. An even number of electrons was relaxed without spin, and then tested for a lower magnetic state in r²SCAN, but in the hybrids' single points only at saddles with a narrow gap, and where Ti has about a fifth or more of r²SCAN's highest filled level. \"HSE06, relaxed\" is no single point, but has each structure converged again in HSE06. At each charge DFT relaxed starting structures about the site, and for a full shell that stayed there a learned potential proposed more. The lowest form at the site was taken, which needn't be the lowest in the cell. Where hops were searched, it then settled, step by step, into any lower minimum that it reaches with its electrons kept, either over less than 0.2 eV or, if that minimum is no hop away, by a way no higher than its lowest hop. Values are for the settled form unless they say otherwise. No search was made for single electrons on one or two Ti ions, which r²SCAN may not hold. A vacancy lies at that O site of the perfect film which is left over when all O are matched to those by the least movement, so it can move while trapped electrons stay on some of the same metals. An ionised one often settles at another site, and its main level then includes that move. Annealing, which wasn't done, would let an ionised one find lower sites and the glass close up further about it, and so raise its levels. Where no other start held two electrons, some moved metals or an O by 1 to 3 Å to make room for them, and how fast such a form arises is unknown. A formation energy has the Fermi level at the conduction edge, counts O from ½O₂ and H from ½H₂ at rest, and has Kumagai and Oba's correction for a charge's images. A level (q/q′) is the Fermi level at which those charges tie. Levels are counted from the same method's conduction edge in the perfect cell, with its atoms at rest, so a negative one is in the gap and a positive one in the band. That edge is at Γ, from a 2×2×2 mesh. Electrons that spread over more than a quarter of the atoms are the band's, and give no value. Atoms' shares and charges, lengths and harmonic wavenumbers are r²SCAN's. A free energy adds the ideal gas and three modes for each atom that comes or goes, and no other change in the film's vibrations or edges. To see whether the glass itself had relaxed, each full shell's form was undone, with any missing O put back in the best of up to 25 holes. A form one hop away wasn't, and may include such a gain. It's the end of one of the lowest few hops, and others may end lower. A metal counts as bonded to O and to H within 2.65 and 2.45 Å for In and 2.55 and 2.3 Å for Ti. A bond to O is broken or made if it passes that by 0.15 Å on both sides. Coordinates are in Å from the O, the vacant site, the H or the middle of two H.", "film's_making": "The film is modelled by 6 cubic and periodic cells of 155 atoms, with no surface and no hydrogen of their own. They're fully oxidised (In at +3, Ti at +4), so no cation dopes them, and they have no carriers. A learned potential cooled each from a melt, at 30 K/ps from 1,900 to 700 K, at no pressure. Its cations began mixed at random, and cells so small can't show whether they would separate. 1 more of this film's cells was dropped for beginning to crystallise. r²SCAN relaxed the cells to zero pressure, though a cube keeps a shear stress, mostly of 1 to 2 GPa, and aged them: it put a vacancy (neutral, and +2) or a proton at each O, or a hydride beside each metal atom, relaxed, undid that and relaxed again, and kept forms that were over 0.04 eV lower with no O–O or metal–metal bond. A wider search can still find lower ones. A sputtered or ALD film isn't made so, and its structure may differ.", "known_errors": "A random sample of defects was repeated, across some tens of amorphous oxides of In or Sn with various other cations. At the same structures, 34 r²SCAN levels differed in VASP by 0.03 eV, and 70 formation energies by 0.05 (root mean squares; 2 and 4% of the gap). From each method's conduction edge, 136 levels lay on average 0.53 eV higher in r²SCAN than in the RPA with G₀W₀'s edge, and 0.38 higher in HSE06 (20 and 14% of G₀W₀'s gap). DD-PBE0's and HISS's differed from the RPA's by 2 and 4% of it (root mean squares), though their gaps are 19 and 23% wider. None of those was a one-electron level, or that of a hydroxyl's own search. The following tests are of the same methods in amorphous In–Ga–Zn oxides, and not in this film. At 34 sites r²SCAN's search was repeated with twice the effort and another seed. Of their 60 forms, 49 kept their energy within 0.05 eV. Seven came out lower, by up to 0.4 eV (about 30% of r²SCAN's gap), and four higher, by up to 0.75. Forms in five compositions were relaxed again in cells eight times as large, in r²SCAN at the lower cutoff and with no new search. Some bare vacancies then gave their electrons to the band, and fell by 0.4 to 1.5 eV (30% of r²SCAN's gap or more), so the small cell can hold forms that a film wouldn't. They were all three neutral ones whose filled level lay within 0.3 eV of the conduction edge, three of 13 from there to 0.7, and seven of nine at +1 within 0.6, but none of 13 deeper forms. With electrons kept at the defect, 39 levels moved by 0.05 eV (root mean square; 4% of that gap), and 81 formation energies by 0.06, but 20 others, in which more than five atoms move over 0.5 Å, by 0.18 (15%). Where the ionised vacancy barely stays at its site, how far it settles depends on the search. ", "lab_check": "Nothing that this method gives for defects in this film has been checked against measurements. Against six measured amorphous oxides with Sn or Mg, HSE06's gaps were on average 31% too narrow, and HISS's and DD-PBE0's 12 and 15% off (root mean squares). What follows is of the same method in oxides of In, Ga and Zn alone. We found no measured thermodynamic level or formation energy of this defect in an amorphous film, so those and their trends with composition are unchecked. In crystalline ZnO, each method makes the vacancy deep, with no stable +1 charge, as is observed. Its filled level's depth there was 32% (1.0 eV) less than its absorption peak's energy in HSE06, which misses our bar of 0.8 eV, and 9 to 11% less in DD-PBE0 and HISS. With no bar set, 53 neutral vacancies' filled levels in amorphous InGaZnO₄ were compared with the mean optical depths of states in two sorts of transistor, which were put down to vacancies only by comparison with DFT. On average HSE06's were 17 and 31% too shallow, DD-PBE0's 36 and 13% too deep, and HISS's within 15%. HSE06's gap of amorphous InGaZnO₄ is 21% under measured ones, and DD-PBE0's and HISS's are 8 to 9% over.", "cell": {"atoms": "In50 Ti10 O95", "side_Å": 12.55, "film's_density_g/cm³": 6.37}, "site": "cell 3, site 78 (In3Ti), an O that was chosen at random, apart from its cell's others", "that_O_in_the_perfect_film": {"its_metals_(and_how_many_O_each_has)": "Ti at 2.02 Å (6 O), In at 2.10 Å (5 O), In at 2.21 Å (6 O), In at 2.33 Å (6 O)", "Bader_charge_e": -1.31, "electron's_potential_energy_over_the_mean_at_O_eV": -0.11, "atoms_within_3.5_Å_xyz": "O 0.00 0.00 0.00; Ti 1.95 0.51 0.01; In -1.11 -1.04 -1.46; In -0.72 1.37 1.58; In 0.26 -1.76 1.51; O 1.82 -0.31 1.78; O -1.62 -2.01 0.53; O 0.71 2.56 0.27; In -0.42 2.17 -1.58; O -2.03 1.94 0.04; O 2.53 -0.92 -0.85; O 1.51 1.33 -2.06; O -0.72 -0.40 2.97; O -1.60 0.63 -2.57; O 0.49 -1.80 -2.67"}, "cell's_gap_eV": {"r²SCAN": 1.79, "HSE06": 2.72, "DD-PBE0": 3.33, "HISS": 3.63, "HSE06, relaxed": 2.74}, "calculated_static_permittivity_in_the_correction": 18.1, "charges": [{"charge": "+2", "starting_structures": "27, of which 13 went to another place or bonding", "has_settled_at_another_O_site": {"its_metals_(and_how_many_O_each_has)": "Ti at 1.77 Å (6 O), In at 2.24 Å (6 O), In at 2.41 Å (6 O)", "Bader_charge_e": -1.19, "electron's_potential_energy_over_the_mean_at_O_eV": 0.19}, "from_the_chosen_site_Å": 2.82, "film's_change": {"furthest_move": "O by 2.79 Å", "move_over_0.5_Å": "1 O", "bonds_broken": "2 In–O", "bonds_made": "3 In–O"}, "atoms_within_3.5_Å_xyz": "Ti -0.77 1.89 0.88; O 2.28 0.46 -0.80; In -0.45 0.42 -2.38; O -0.60 0.57 2.35; O -0.97 2.12 -1.14; O 0.64 -2.48 0.49; In 2.29 -1.22 0.45; O 0.58 -1.40 -2.18; O -2.52 0.90 0.80; O -2.00 -0.85 -1.76; In -0.85 -2.49 -0.95; O 0.90 2.49 0.97; In -2.22 -0.83 2.31; O -2.12 -2.59 0.78; O 2.34 -0.58 2.45", "formation_energy_eV": {"r²SCAN": 2.84, "HSE06": 2.89, "DD-PBE0": 3.47, "HISS": 3.92, "HSE06, relaxed": 2.94}, "of_which_the_images'_correction_in_r²SCAN_eV": 0.3, "a_lower_form_one_hop_away": {"hop": "the vacancy moves", "barrier_in_r²SCAN_eV": 0.53, "formation_energy_eV": {"r²SCAN": 2.09, "HSE06": 2.08, "DD-PBE0": 2.66, "HISS": 3.06, "HSE06, relaxed": 2.12}}, "formation_energy_at_the_chosen_site,_before_it_settles_eV": {"r²SCAN": 3.55, "HSE06": 3.67, "DD-PBE0": 4.24, "HISS": 4.82, "HSE06, relaxed": 3.7}, "to_add_for_a_free_energy_eV": {"for its O, against 0.2 bar of O₂": {"100 °C": -0.39, "250 °C": -0.54}}}, {"charge": "+1", "starting_structures": "1, of which 1 gave electrons to the conduction band", "no_form": "r²SCAN found none here, and the hybrids weren't tried."}, {"charge": "0", "starting_structures": "57, of which 49 gave electrons to the conduction band and 8 went to another place or bonding", "no_form": "r²SCAN found none here, and the hybrids weren't tried."}], "level_(+2/0)_from_the_conduction_edge_eV": "None was found: in r²SCAN no starting structure held further electrons at the defect while that stayed at its site, so there it's a shallow donor.", "note_on_the_runs": "A run of rough relaxations has up to four, with the time of all and the steps of the longest.", "run_times": ["rough r²SCAN relaxations of a search, in our DFT code, 27 runs (154 to 155 atoms): 88 to 1,721 s each on 4 vCPUs (AMD EPYC, Intel Xeon).", "relaxations with a learned potential, and not DFT (154 atoms): 6 s on one shared H100.", "r²SCAN relaxation and single point, in our DFT code, 3 runs (154 to 155 atoms): 394 to 592 s each on 8 vCPUs (Intel Xeon).", "single points in HSE06, DD-PBE0, HISS, with the search for lower states, in our DFT code, 3 runs (154 to 155 atoms): 44 to 53 s each on one H100.", "HSE06 relaxation and single point, in our DFT code, 3 runs (154 to 155 atoms): 21 to 24 s each on one H100.", "the molecule O₂ in each method, in our DFT code (2 atoms): 331 s on 8 vCPUs (AMD EPYC 9755).", "r²SCAN force constants by finite differences, in our DFT code (155 atoms): 560 s on 8 vCPUs (Intel Xeon).", "single points in r²SCAN, HSE06, DD-PBE0, HISS, with the search for lower states, in our DFT code (155 atoms): 117 s on one H100.", "single points in HSE06, with the search for lower states, in our DFT code (155 atoms): 35 s on one H100."]}